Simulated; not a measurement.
{"material": "amorphous Sn₆₅In₂₄Zn₁₁ oxide", "nominal_atomic_percent": {"In": 8.66, "O": 63.9, "Sn": 23.47, "Zn": 3.97}, "how_its_cells_were_made": "The learned potential PET-MAD-S 1.6 cooled 6 melts of about 99 atoms (starting temperature 3500 to 3900 K) at 76 to 260 K/ps, with its pressure corrected to DFT's, to 45% of their starting temperature, and then to 300 K in a few ps. VASP, in r²SCAN+rVV10 without spin, then relaxed each glass's atoms and volume at 0 K. Springs kept the hot anions from pairing. So fast a quench leaves more disorder than a real glass has, and the composition may really crystallise or unmix.", "cell": "Number 4 of 6. One cell's values scatter about the glass's.", "atoms_in_the_cell": {"In": 8, "O": 64, "Sn": 24, "Zn": 4}, "structure": {"method": "A learned potential's quench, last relaxed in r²SCAN+rVV10 by our DFT code.", "cubic_cell_side_angstrom": 11.094, "positions_angstrom": {"In": [[10.04, 4.94, 10.81], [1.24, 2.13, 7.98], [9.08, 5.45, 3.96], [1.24, 7.02, 3.62], [2.61, 10.38, 9.82], [7.07, 1.31, 7.67], [8.33, 10.68, 2.86], [8.59, 7.19, 8.51]], "O": [[0.3, 9.8, 4.55], [4.82, 1.49, 8.09], [9.59, 8.58, 9.59], [0.07, 3.74, 7.33], [1.24, 8.58, 2.16], [6.45, 7.21, 4.51], [0.44, 2.73, 4.01], [8.95, 3.51, 3.11], [9.88, 9.68, 1.78], [7.88, 4.82, 10.87], [8.34, 2.74, 8.64], [6.36, 2.47, 6.1], [3.1, 9.59, 5.83], [2.5, 6.22, 2.15], [1.03, 4.88, 10.44], [3.76, 8.6, 3.18], [0.11, 4.48, 1.87], [10.86, 9.42, 7.15], [10.72, 1.13, 9.29], [3.57, 4.43, 10.98], [7.08, 1.08, 3.53], [0.2, 0.9, 6.53], [5.77, 7.7, 6.93], [6.33, 3.41, 2.56], [1.68, 5.16, 4.7], [0.75, 0.96, 1.37], [10.02, 0.81, 3.28], [4.3, 0.73, 5.54], [6.89, 7.21, 9.66], [5.85, 9.71, 4.17], [3.06, 10.1, 0.72], [0.67, 7.39, 5.61], [2.79, 3.55, 8.58], [2.34, 0.13, 7.83], [2.39, 2.64, 6.15], [4.29, 9.59, 8.85], [8.55, 9.68, 4.76], [7.42, 8.92, 2.03], [10.06, 7.33, 3.59], [7.3, 4.8, 4.9], [10.28, 6.89, 0.5], [5.88, 3.39, 9.53], [4.73, 1.75, 0.4], [7.34, 5.27, 7.64], [8.51, 7.87, 6.54], [4.99, 7.48, 1.11], [7.98, 6.23, 2.32], [4.6, 0.49, 2.49], [9.87, 5.44, 5.9], [4.56, 4.76, 6.62], [2.5, 2.94, 2.12], [9.85, 2.88, 0.33], [4.25, 3.23, 4.27], [8.85, 2.62, 5.86], [8.3, 0.08, 9.03], [6.37, 10.47, 6.97], [4.59, 6.13, 9.11], [2.56, 1.38, 10.37], [7.79, 1.01, 0.78], [9.73, 5.47, 8.76], [2.32, 7.38, 10.57], [1.73, 6.37, 7.9], [2.23, 0.19, 3.35], [0.71, 9.74, 9.96]], "Sn": [[8.92, 1.62, 10.23], [0.47, 10.45, 2.62], [3.06, 8.08, 1.25], [6.89, 8.94, 5.74], [1.98, 4.61, 1.11], [6.12, 1.61, 1.77], [4.33, 10.74, 7.23], [4.39, 2.78, 6.24], [1.3, 10.4, 6.23], [9.13, 4.1, 7.32], [10.23, 10.29, 8.87], [6.05, 5.86, 6.09], [10.06, 8.49, 5.42], [2.31, 3.27, 4.2], [10.61, 2.54, 2.22], [2.9, 1.01, 1.36], [9.1, 7.81, 1.75], [3.96, 10.48, 4.06], [0.76, 5.48, 6.47], [6.38, 5.26, 9.55], [2.69, 5.55, 9.39], [4.08, 2.67, 9.84], [5.76, 8.06, 2.83], [7.37, 2.87, 4.38]], "Zn": [[5.25, 7.96, 8.87], [10.36, 1.68, 5.12], [0.37, 7.93, 10.49], [7.4, 4.56, 1.56]]}}, "density": {"method": "The volume that VASP's r²SCAN+rVV10 gave after the learned potential's quench.", "known_error": "It was 4% from the measured density (root mean square) in 45 oxide glasses and dense films.", "g_per_cm3": 6.14}, "thermal_conductivity": {"method": "Calculated by the harmonic theory of Allen and Feldman, in r²SCAN+rVV10 without spin, by our plane-wave PAW DFT code. That relaxed the cell's atoms again at its volume, to 0.003 eV/Å, and found its force constants by perturbation theory, at 500 eV and Γ. They were interpolated to 4×4×4 wavevectors, with the long-ranged forces of the Born charges. A mode's diffusivity sums its couplings to the others by the heat flux, and we gave that sum's delta function a Gaussian's standard deviation of 1 meV, which is four spacings of the lower half of the modes. The modes have Bose–Einstein statistics, and the structure is frozen at every temperature. Anharmonicity, the long free paths of sound waves, any electrons' heat and a film's interfaces are left out.", "known_error": "It usually reads low, and it failed its check on films. For about 55 bulk oxide glasses at room temperature, it gave a median 0.8 of the measured value, and 0.65 to 1.1 for eight in ten. About a quarter of those were measured as diffusivities, which we multiplied by our own heat capacities. For 19 oxide and nitride films the median was 0.8 too, but that range was 0.5 to 1.6, and it predicted the changes between one laboratory's films no better than assuming none. In–Zn and In–Ga–Zn oxides read 0.45 to 0.75, and no oxide of Hf or Zr could be checked. Other temperatures are nearly unchecked, and the cold values can be much lower still, as Si₃N₄'s was at 100 K.", "at_300_k_w_per_m_k": 0.689, "along_x_y_and_z_at_300_k_w_per_m_k": [0.718, 0.672, 0.676], "by_temperature_w_per_m_k": {"100 K": 0.38, "150 K": 0.501, "200 K": 0.586, "250 K": 0.646, "300 K": 0.689, "400 K": 0.741, "500 K": 0.769, "600 K": 0.786}}, "dielectric_response": {"method": "Perturbation theory in r²SCAN+rVV10 by our DFT code, on a shifted 2×2×2 mesh, with the ions' part from the harmonic modes at Γ. One soft mode can dominate that part in a cell.", "known_error": "These weren't themselves checked against measurements. In 356 oxide cells both constants were a median 2% above those of a method in VASP, whose static constant erred by about 25% against measured oxides. That one was 1.6 to 1.8 times too high for five of nine films with much La or Zr, and only 0.4 to 0.6 of the four highest measured constants, those of Nb₂O₅, SrTa₂O₆, LaLuO₃ and a bismuth borate.", "electronic_dielectric_constant": 4.09, "static_dielectric_constant": 12.3, "mean_born_charges_e": {"In": 3.28, "O": -2.02, "Sn": 3.94, "Zn": 2.11}}, "notes_on_the_results": {"remarks": ["1 of the 6 melts showed Bragg peaks at first, and ended amorphous only when cooled again, faster."]}, "run_times": ["r²SCAN+rVV10 relaxation, perturbation theory with a field and Allen–Feldman sums in our DFT code (100 atoms): 875 s on 16 vCPUs (AMD EPYC)."]}